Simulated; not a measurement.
{"formula": "Bi2Se2S", "space_group": "Pnma", "property": "doping limits", "method": {"name": "r²SCAN+rVV10 supercells of the charged native defects, at one k-point, corrected for their size, and set against HSE06's band edges", "program": "VASP 6.6.1, with our DFT code for the band edges and the permittivity, and pydefect 0.10.1 for the correction", "known_error": "Where two crystals' limits differed by 0.75 eV or more, the one with the lower value had reached the higher measured carrier density in 26 of 26 p-type pairs, mostly against three oxides, and 36 of 47 n-type ones, and in wide gaps the limits can be too hopeful by 0.7 eV or more."}, "notes": ["The limits are from vacancies of Bi, Se and S; interstitial Bi, Se and S; the antisites S on Bi, Se on Bi, Bi on S and Bi on Se. Net charges are in brackets, with any spin. With its electrons paired, each is taken at its usual charges. Unpaired electrons are tried where one of those states has a level for them. A listed state needn't be the defect's stable one anywhere in the gap, and at a high charge may include carriers that the host traps beside it. The supercell has 60 atoms, and its images lie 11.4 Å apart. There, at one mean-value k-point, away from Γ, VASP relaxed 31 defect structures with PBEsol, and then, with r²SCAN+rVV10, each defect's best at each charge that it held. A relaxation stops, often at its first step in the second functional, once it is predicted to gain under 4 meV more in the first or 8 meV in the second, and that gain is counted. One that runs out of steps may have up to 50 meV left. The size correction (after Kumagai and Oba) uses a static permittivity of 21 to 110 by axis.", "A limit is the Fermi level at which the first of these native defects costs nothing, and says nothing of whether a dopant dissolves or is shallow.", "The remaining notes are on the crystal's structure and ground state.", "Without spin–orbit coupling, the gap in r²SCAN+rVV10 of a compound of Pb, Bi or Po can be far wider than the real one, as it is in PbTe and Bi₂Te₃.", "With spin–orbit coupling a gap in r²SCAN+rVV10 is usually too narrow, so it needn't be nearer the real one than the gap without."], "caution": "Some of these results are doubtful; see the notes after them.", "structure": {"cell": {"a": 11.651, "b": 4.084, "c": 11.366}, "sites": [["Bi", "4c", 0.0131, 0.25, 0.1656], ["Bi", "4c", 0.3387, 0.25, 0.9627], ["Se", "4c", 0.0526, 0.25, 0.6337], ["Se", "4c", 0.2217, 0.25, 0.2994], ["S", "4c", 0.3815, 0.25, 0.5546]], "relaxed_in": "r²SCAN+rVV10", "starting_structure": "a calculated one from the Materials Project"}, "values": {"host_band_gap_eV": 1.54, "p_type_limit_above_valence_band_eV": 0.29, "n_type_limit_below_conduction_band_eV": 0.02, "growth_for_these_limits": "the best for each doping"}, "ground_state": {"method": "r²SCAN+rVV10", "program": "our DFT code", "energy_above_hull_meV_per_atom": 9, "magnetic_order": "none"}, "notes_on_the_results": {"notes": ["Aligned by the mean electrostatic potential, HSE06's valence-band top lies 0.21 eV below r²SCAN+rVV10's, and its conduction-band bottom 0.07 eV above r²SCAN+rVV10's, whose gap is 1.26 eV with the supercell's settings. These values leave out spin–orbit coupling, which narrows the ground state's gap by 0.47 eV. The chemical potentials are bounded by the crystal's competing phases, calculated in our DFT code with r²SCAN+rVV10 at 0 K. Any lower form of its own formula is ignored. These energies put the crystal 8 meV per atom above its competing phases of other formulas, which is within the functional's error, so it is taken as level with them, which narrows the chemical potentials' range or fixes them.", "p-type limit: 0.29 eV, counted from the valence-band top into the gap. With the Fermi level there, the Se vacancy (2+) costs nothing. By HSE06's edges that is too near the edge to tell whether p-type doping is hindered. This is with chemical potentials, counted from the elements at 0 K, of −1.10 eV for Bi, 0.00 eV for Se and −0.03 eV for S, in equilibrium with elemental Se, solid Bi₂S₃ from the Materials Project and solid Bi₂Se₃ from the Materials Project.", "In that growth, with the Fermi level at the valence-band top, the formation energies, in the order in which the donors would pin it, are −0.57 eV for the Se vacancy (2+), −0.53 eV for the S vacancy (2+), −0.71 eV for interstitial Bi (5+), 0.02 eV for interstitial Bi (4+, spin 1/2), 0.15 eV for interstitial Bi (3+), 0.06 eV for Se on Bi (+), 0.48 eV for S on Bi (+) and 1.66 eV for interstitial Bi (2+, spin 1/2). Around the Se vacancy (2+), its 4 nearest Bi (at first 2.85 to 3.42 Å away) move by 0.1 to 0.4 Å outwards, and its nearest S (at first 3.45 Å away) moves about 0.15 Å inwards.", "n-type limit: 0.02 eV, counted from the conduction-band bottom into the gap. With the Fermi level there, the Bi vacancy (3−) costs nothing. By HSE06's edges that is too near the edge to tell whether n-type doping is hindered. This is with chemical potentials, counted from the elements at 0 K, of 0.00 eV for Bi, −0.73 eV for Se and −0.76 eV for S, in equilibrium with elemental Bi, solid Bi₂S₃ from the Materials Project and solid Bi₂Se₃ from the Materials Project.", "In that growth, with the Fermi level at the conduction-band bottom, the formation energies, in the order in which the acceptors would pin it, are −0.05 eV for the Bi vacancy (3−), 0.47 eV for the S vacancy (2−), 0.46 eV for Bi on Se (−), 1.08 eV for the Se vacancy (2−), 0.68 eV for Bi on S (−), 1.45 eV for interstitial S (2−), 1.47 eV for the Bi vacancy (2−, spin 1/2), 1.78 eV for interstitial Se (2−), 0.98 eV for the S vacancy (−, spin 1/2), 2.15 eV for interstitial S (−, spin 1/2) and 2.29 eV for interstitial Se (−, spin 1/2). Around the Bi vacancy (3−), its 3 nearest S (at first 2.70 to 2.93 Å away) move by up to 0.4 Å outwards and 0.2 Å inwards, and its 3 nearest Se (at first 2.87 to 3.16 Å away) move by under 0.05 Å on average.", "The Se vacancy (−) is left out, since it doesn't hold that charge here, and gives electrons to the conduction band or to distant atoms. Whether a defect holds a charge was tested only in PBEsol or r²SCAN, so a state that is left out might be held with the Fermi level between r²SCAN's band edge and HSE06's. The n-type limit lies beyond r²SCAN's own band edge, so such a state could pin the Fermi level sooner. A hole or an electron in a wide orbital that is made of a band's own states is taken to move with that band's edge from r²SCAN to HSE06. The formation energies above include that change, which is 0.07 eV for interstitial Bi (2+, spin 1/2) and 0.21 eV for the Bi vacancy (2−, spin 1/2).", "The remaining notes are on the crystal's structure and ground state.", "The crystal lies 9 meV per atom above another structure of this formula, one built by analogy with a form of Bi₂Te₂S, in space group R-3m.", "The ground state's band edges weren't searched for again with spin–orbit coupling, so its gap with that may be too wide."]}, "run_times": {"this_property": ["Our DFT code, r²SCAN single point, 2 runs (20 atoms): 18 s (20 k-points) and 24 s (84 k-points) on 4 vCPUs.", "Our DFT code, r²SCAN single point with band energies, 3 runs (20 atoms, 20 k-points): from 26 s (bands at 24 k-points) to 33 s (bands at 18 k-points) on 4 vCPUs (Intel Xeon), summing to 91 s.", "Our DFT code, HSE06 single point with band energies (20 atoms, 32 k-points, bands at 4 k-points): 3.4 min on 32 vCPUs (AMD EPYC).", "Our DFT code, r²SCAN single point with band energies (20 atoms, 63 k-points, bands at 4 k-points): 36 s on 4 vCPUs (AMD EPYC).", "Our DFT code, r²SCAN DFPT Γ-point phonons, permittivity and Born charges with their ground state (20 atoms, 40 k-points, further k-points of its own for the field's response): 3.8 min on 16 vCPUs (AMD EPYC).", "pydefect, finite-size charge corrections, 50 runs: 2 to 4 s each on 4 vCPUs, summing to 2.9 min.", "Its runs, timed or not, include those on the perfect crystal, and any on an element, but not those behind its hull of competing phases."]}}